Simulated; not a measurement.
{"formula": "LaScGe", "space_group": "P4/nmm", "property": "magnetic moments under pressure", "method": {"name": "r²SCAN, from cells of slightly less and more volume with the shape and atoms relaxed, at 0 K", "program": "dft", "known_error": "In our tests of r²SCAN on three strongly magnetic metals, the net moment's fall with pressure was within 12% of the measured one in two of them, but three times too small in YFe₂, and in 29 crystals whose d ln m/d ln V was 1 or more, another meta-GGA found no magnetic order in half, and typically differed by a factor of two in the rest."}, "notes": ["The remaining notes are on the crystal's structure and ground state.", "r²SCAN can give a metal moments that are too large, or that the real one lacks, and can choose the wrong order."], "caution": "The crystal's structure or ground state is in some doubt; see the notes after the results.", "values": {"log_moment_slope_with_log_volume": 0.65, "hydrostatic_bulk_modulus_GPa": 63.3}, "structure": {"origin_choice": 2, "cell": {"a": 4.399, "c": 8.054}, "sites": [["La", "2c", 0.25, 0.25, 0.3582], ["Sc", "2a", 0.75, 0.25, 0], ["Ge", "2c", 0.25, 0.25, 0.7698]], "relaxed_in": "r²SCAN", "starting_structure": "a calculated one from the Alexandria database"}, "ground_state": {"method": "r²SCAN", "program": "dft", "energy_above_hull_meV_per_atom": 9, "magnetic_order": "ferromagnetic"}, "notes_on_the_results": {"notes": ["With 2% less and more volume (steps of 0.02 in ln V), and the shape and atoms relaxed, in the same magnetic order, the pressure changes by +1.32 and −1.21 GPa, which is a bulk modulus of 63.3 GPa. Each 1% of volume changes a by 0.33% and c by 0.33%.", "The integral of the spin density's size, which is 0.63 μB per atom, changes by −1.28% when squeezed and by +1.33% when stretched, so d ln m/d ln V is 0.65. The net moment changes by −0.018 and +0.020 μB per formula unit.", "The remaining notes are on the crystal's structure and ground state.", "The crystal lies 9 meV per atom above another structure of this formula, one from the Materials Project in space group I4/mmm."]}, "run_times": {"this_property": ["r²SCAN relaxation in a fixed cell, 5 runs (6 atoms, 576 k-points, spin-polarised): from 16 s (2 steps) to 31 s (1 step) on 16 vCPUs (Intel Xeon), summing to 2.1 min."]}}